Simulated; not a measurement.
{"formula": "CuGeON", "space_group": "Pmc2_1", "property": "orbital make-up of the electronic states", "method": {"name": "r²SCAN, with Löwdin's projections of the states", "program": "our DFT code", "known_error": "In our tests on 61 crystals, our DFT code and VASP agreed within 0.05 eV on a centre and 1 point on a share nine times in ten, but another choice of orbitals often changes a share by 10 to 60% of itself, and typically moves a centre by 0.1 eV, or by 0.3 for an early metal's d and 0.7 for a metal's p."}, "notes": ["Our DFT code projects the states on free atoms' orbitals, made orthogonal by Löwdin's method, and our own script averages over energy, so counts and shares are approximate.", "A shell's centre is the mean energy of the middle 80% of its filled states, over all its element's atoms, and its marks are the means around their 10% and 90% points. Its count includes its share of the bonds, so a formally empty shell has one too.", "What a shell has below the lowest energy that is counted, as in the 2s bands of N, O and F, is left out, so its count can be short.", "Energies are from the valence-band top, and states are counted down to −12 eV, or −17 for Ge 4s. A shell may have gaps between its marks, so its centre is a mean and needn't be a level. Weight in a distant band can pull a mark far out, and the centre too.", "The shares of the highest filled and the lowest empty state are means over any states that are degenerate with them. Those within 0.3 eV can differ, since a flatter band nearby can outweigh that state.", "The remaining notes are on the crystal's structure and ground state.", "r²SCAN puts Cu's and Ag's filled d levels too high, so such a compound's gap is typically 0.6 to 1.1 eV too narrow, and can close."], "caution": "Some of these results are doubtful; see the notes after them.", "values": {"filled_shells": {"Cu 3d": {"electrons_per_atom": 9.7, "centre_eV": -2.23, "lower_mark_eV": -4.0, "upper_mark_eV": -1.4}, "Ge 4s": {"electrons_per_atom": 0.6, "centre_eV": -9.69, "lower_mark_eV": -11.3, "upper_mark_eV": -5.3}, "Ge 4p": {"electrons_per_atom": 1.1, "centre_eV": -6.52, "lower_mark_eV": -8.8, "upper_mark_eV": -3.5}, "O 2p": {"electrons_per_atom": 5.0, "centre_eV": -4.93, "lower_mark_eV": -8.9, "upper_mark_eV": -3.2}, "N 2p": {"electrons_per_atom": 4.5, "centre_eV": -5.42, "lower_mark_eV": -8.5, "upper_mark_eV": -2.4}}, "shares_within_0.3_eV_of_the_valence_band_top_percent": {"Cu 3d": 64, "N 2p": 26, "Ge 4p": 1, "O 2p": 1, "the rest": 9}, "shares_within_0.3_eV_of_the_conduction_band_bottom_percent": {"Ge 4s": 25, "Cu 3d": 18, "O 2p": 6, "N 2p": 3, "Ge 4p": 2, "the rest": 46}, "shares_of_the_highest_filled_state_percent": {"Cu 3d": 62, "N 2p": 29, "O 2p": 1, "the rest": 7}, "shares_of_the_lowest_empty_state_percent": {"Ge 4s": 25, "Cu 3d": 21, "O 2p": 6, "Ge 4p": 1, "the rest": 47}}, "structure": {"cell": {"a": 3.066, "b": 6.745, "c": 5.1}, "sites": [["Cu", "2a", 0, 0.0112, 0], ["Ge", "2b", 0.5, 0.3512, 0.3187], ["O", "2b", 0.5, 0.4207, 0.6531], ["N", "2a", 0, 0.2054, 0.2626]], "relaxed_in": "r²SCAN", "starting_structure": "a calculated one from the Open Quantum Materials Database"}, "ground_state": {"method": "r²SCAN", "program": "our DFT code", "energy_above_hull_meV_per_atom": 102, "magnetic_order": "none"}, "notes_on_the_results": {"notes": ["The rest of the states lies in shells that aren't named, such as most elements' outer s, or in no orbital, as between the atoms. At the conduction-band bottom it is so large that the named shells are a poor description. Most metals' empty p shells aren't projected on, so their neighbours' counts and shares take in part of that weight."]}, "run_times": {"this_property": ["Our DFT code, r²SCAN single point with density of states (8 atoms, 160 k-points, 1,782-point k-mesh for the density of states): 17 s on 16 vCPUs (AMD EPYC)."]}}